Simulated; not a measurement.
{"formula": "CsRbNaBP2", "space_group": "C2/m", "property": "band gap", "method": {"name": "HSE06, without phonons or spin–orbit coupling, but for the values that name the coupling", "program": "dft", "known_error": "In our tests on 150 semiconductors to which it gave 1 to 4 eV, HSE06 missed the measured gap by 0.3 eV on average, and was up to about 1 eV too narrow in ionic ones."}, "notes": ["HSE06's band edges were sought on its k-mesh, at points where the ground state's bands lie at or near their edges, and where its own levels pointed to a narrower gap. So a place that symmetry doesn't fix is usually taken from those bands, and is only rough.", "Coordinates of k are in the reciprocal axes of the conventional cell."], "values": {"band_gap_eV": 2.44, "gap_type": "indirect", "valence_top_at": "zone-boundary point k = (1, 0, 0)", "conduction_bottom_at": "zone-boundary point k = (0.5, 0.5, 0)", "least_direct_gap_eV": 2.65, "least_direct_gap_at": "near k = (0.23, 0, −0.3)", "band_gap_with_spin_orbit_eV": 2.44}, "structure": {"cell": {"a": 12.699, "b": 5.161, "c": 12.533, "beta": 118.58}, "sites": [["Cs", "4i", 0.3102, 0, 0.4065], ["Rb", "4i", 0.4983, 0, 0.8286], ["Na", "4i", 0.2162, 0, 0.8748], ["B", "2a", 0, 0, 0], ["B", "2c", 0, 0, 0.5], ["P", "4i", -0.0011, 0, 0.3582], ["P", "4i", 0.1591, 0, 0.0765]], "relaxed_in": "r²SCAN+rVV10", "starting_structure": "a calculated one from the Open Quantum Materials Database"}, "ground_state": {"method": "r²SCAN+rVV10", "program": "dft", "energy_above_hull_meV_per_atom": 6, "band_gap_eV": 2.04, "magnetic_order": "none"}, "notes_on_the_results": {"notes": ["Spin–orbit coupling doesn't change the gap in r²SCAN on this structure, and so is taken not to change HSE06's."]}, "run_times": {"this_property": ["HSE06 single point with band energies (12 atoms, 30 k-points, bands at 7 k-points): 20 s on 16 vCPUs (Intel Xeon).", "r²SCAN single point, 2 runs (12 atoms): 11 s (30 k-points) and 21 s (120 k-points) on 4 vCPUs (Intel Xeon).", "r²SCAN single point with band energies (12 atoms, 30 k-points, bands at 78 k-points): 15 s on 16 vCPUs (Intel Xeon).", "r²SCAN single point with band energies (12 atoms, 30 k-points, bands at 23 k-points): 26 s on 4 vCPUs (Intel Xeon).", "r²SCAN+SOC single point with band energies (12 atoms, 30 k-points, with a search for the band edges over many further k-points): 20 s on 16 vCPUs (Intel Xeon).", "Together these used 19 vCPU-minutes.", "Of these, the runs added for a study of the band edges with spin–orbit coupling (methods run: r²SCAN, r²SCAN+SOC) used 13 vCPU-minutes.", "A calculation may also rest on runs that weren't added for it."]}}